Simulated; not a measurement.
{"material": "amorphous Ti₃₂Zr₂₆W₂₄B₁₈", "nominal_atomic_percent": {"B": 18.0, "Ti": 32.0, "W": 24.0, "Zr": 26.0}, "how_its_cells_were_made": "The learned potential PET-MAD-S 1.6 cooled 6 melts of about 100 atoms (starting temperature 4400 to 4500 K) at 120 K/ps, with its pressure corrected to DFT's, to 45% of their starting temperature, and then to 300 K in a few ps. VASP, in r²SCAN at one k-point, without spin, then relaxed each glass's atoms and volume at 0 K. So fast a quench leaves more disorder than a real glass has, and the composition may really crystallise or unmix.", "cell": "Number 5 of 6. One cell's values scatter about the glass's.", "atoms_in_the_cell": {"B": 18, "Ti": 32, "W": 24, "Zr": 26}, "structure": {"method": "A learned potential's quench, relaxed in r²SCAN by VASP.", "cubic_cell_side_angstrom": 11.8, "positions_angstrom": {"B": [[8.09, 1.32, 7.15], [4.42, 7.02, 5.93], [3.82, 10.22, 3.43], [6.26, 6.01, 11.67], [0.92, 2.2, 4.78], [5.23, 3.07, 10.07], [4.02, 4.31, 1.97], [7.01, 5.17, 8.17], [5.42, 10.02, 4.17], [6.07, 10.92, 9.71], [9.03, 0.6, 3.68], [3.76, 7.21, 9.51], [4.08, 0.06, 6.76], [4.74, 2.6, 5.07], [5.09, 1.52, 6.49], [0.15, 5.39, 0.21], [0.22, 2.85, 6.26], [6.54, 1.83, 7.37]], "Ti": [[5.53, 11.61, 2.22], [7.3, 8.93, 8.62], [10.2, 10.76, 11.36], [1.29, 1.57, 8.84], [6.27, 1.3, 11.32], [0.82, 10.51, 1.06], [2.46, 6.08, 2.83], [7.14, 10.78, 11.76], [1.64, 10.86, 10.1], [7.61, 10.69, 4.09], [6.74, 8.86, 2.07], [1.91, 1.47, 11.6], [5.22, 3.63, 7.53], [3.72, 8.88, 1.51], [8.53, 8.68, 11.44], [1.69, 8.98, 3.3], [3.18, 5.66, 7.47], [9.01, 9.33, 6.28], [7.01, 1.79, 5.02], [7.41, 3.0, 9.31], [5.78, 6.02, 2.35], [10.79, 10.84, 3.72], [9.7, 5.02, 8.76], [5.48, 2.78, 2.89], [0.01, 8.69, 10.88], [7.87, 1.64, 2.01], [1.91, 4.16, 0.72], [3.95, 4.79, 4.59], [10.18, 4.79, 5.81], [11.29, 0.76, 10.45], [8.88, 1.38, 11.31], [6.33, 3.89, 0.35]], "W": [[1.72, 11.79, 4.22], [8.07, 6.47, 1.07], [4.47, 0.37, 4.58], [2.96, 3.6, 9.58], [2.17, 6.98, 5.34], [6.38, 8.47, 5.74], [5.23, 5.24, 9.81], [11.36, 10.83, 8.28], [7.75, 6.41, 9.96], [4.5, 7.81, 3.85], [8.08, 3.58, 6.84], [8.39, 6.73, 7.07], [2.07, 11.25, 7.42], [0.82, 4.26, 7.85], [1.14, 4.53, 4.99], [10.23, 6.5, 11.37], [8.96, 10.98, 1.83], [1.04, 7.27, 1.05], [0.12, 0.63, 6.18], [5.54, 7.04, 7.94], [4.09, 2.63, 0.23], [2.92, 11.67, 1.96], [2.67, 8.58, 11.0], [9.37, 0.03, 5.89]], "Zr": [[8.33, 7.27, 3.96], [4.43, 1.1, 8.92], [5.65, 8.22, 10.97], [4.35, 9.72, 8.64], [11.58, 6.69, 7.02], [8.04, 4.25, 3.32], [11.05, 4.91, 2.35], [10.28, 2.24, 7.97], [4.17, 11.14, 11.38], [6.38, 5.44, 5.57], [10.37, 8.55, 1.83], [6.39, 11.19, 6.69], [2.74, 2.32, 6.42], [11.02, 1.49, 1.65], [1.81, 8.43, 8.26], [9.98, 8.23, 8.91], [3.5, 9.56, 5.74], [11.62, 3.52, 10.6], [2.65, 2.55, 3.16], [10.23, 2.4, 4.58], [11.47, 7.04, 4.12], [9.15, 3.95, 0.25], [8.42, 11.57, 9.05], [3.76, 6.07, 0.22], [1.32, 6.08, 10.0], [0.18, 9.45, 5.81]]}}, "density": {"method": "The volume that VASP's r²SCAN gave after the learned potential's quench.", "known_error": "Against 31 measured amorphous metals it was 3% high on average, and its root-mean-square error in a change was 9%.", "g_per_cm3": 8.6}, "resistivity": {"method": "Calculated by the Kubo–Greenwood formula, in r²SCAN without spin, by our plane-wave PAW DFT code, at 500 eV on a shifted 3×3×3 mesh. The formula's delta function is broadened to a half-width of 0.1 eV at 1/e of its height. The conductivity is averaged over the axes. The structure is VASP's relaxed one, with no thermal motion, so the temperature enters only by the Fermi function. Spin–orbit coupling, localisation beyond the cell, and a real sample's impurities, voids and surfaces are left out.", "known_error": "It narrowly missed our bar on 93 measured amorphous metals with under 40% of Mn, Fe and Co. It was about 10% low on average, and the root-mean-square error of the logarithm was 26% (32% among films), against 53% for one constant. By a split made afterwards, the 71 that are based on transition metals give 21% against 28%, with 83% of clearly different pairs in the right order, where our bar is 85%. All ten that measure over 300 µΩ cm came out at 0.4 to 0.7 of that. Only one of the 93 held nitrogen, and none was a boride or phosphide of an early transition metal.", "cautions": ["Some of these results are doubtful; see the notes after them."], "at_300_k_microohm_cm": 194.0, "at_other_broadenings_microohm_cm": {"0.05 eV": 208.0, "0.2 eV": 181.0, "0.4 eV": 166.0}, "notes_on_the_results": {"cautions": ["In this cell, the program found no broadening at which the conductivity is level at 300 K.", "Among the checked alloys that were calculated at 100 to 200 µΩ cm, one constant did as well as this method (22%), so a small difference from another such alloy may not be real."]}}, "density_of_states": {"method": "Our sums over the same levels, in r²SCAN without spin, by our plane-wave PAW DFT code, each broadened by exp(−x²/s²) with s = 0.15 eV, and counting both spins.", "known_error": "It wasn't checked against measurements. A measured Sommerfeld coefficient is larger than the bare one, by the electrons' coupling to vibrations and spins.", "at_the_fermi_level_per_ev_and_atom": 0.79}, "run_times": ["r²SCAN ground state and Kubo–Greenwood sums in our DFT code (100 atoms): 239 s on 16 vCPUs (AMD EPYC)."]}